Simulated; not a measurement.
{"formula": "Rb2PtI2Br4", "space_group": "I4/mmm", "property": "band gap", "method": {"name": "HSE06, without phonons or spin–orbit coupling, but for the values that name the coupling", "program": "dft", "known_error": "In our tests on nine compounds of Pd, Pt or Ir without moments, none an oxide, fluoride or chloride, HSE06 missed the measured gap by 0.3 eV on average, either way."}, "notes": ["The change that spin–orbit coupling makes to the gap is from HSE06 made self-consistent with it.", "Coordinates of k are in the reciprocal axes of the conventional cell."], "values": {"band_gap_eV": 1.39, "gap_type": "indirect", "valence_top_at": "Γ", "conduction_bottom_at": "zone-boundary point k = (0, 0, 1)", "least_direct_gap_eV": 1.54, "least_direct_gap_at": "zone-boundary point k = (0.5, 0.5, 0)", "band_gap_with_spin_orbit_eV": 1.21, "least_direct_gap_with_spin_orbit_eV": 1.55}, "structure": {"cell": {"a": 7.596, "c": 10.505}, "sites": [["Rb", "4d", 0, 0.5, 0.25], ["Pt", "2a", 0, 0, 0], ["I", "4e", 0, 0, 0.2546], ["Br", "8h", 0.2317, 0.2317, 0]], "relaxed_in": "r²SCAN+rVV10", "starting_structure": "a calculated one from the Alexandria database"}, "ground_state": {"method": "r²SCAN+rVV10", "program": "dft", "energy_above_hull_meV_per_atom": 9, "band_gap_eV": 0.75, "band_gap_with_spin_orbit_eV": 0.59, "magnetic_order": "none"}, "run_times": {"this_property": ["HSE06 single point with band energies (9 atoms, 75 k-points, bands at 4 k-points): 31 s on 16 vCPUs (Intel Xeon).", "HSE06 single point (9 atoms, 16 k-points): 15 s on 16 vCPUs (Intel Xeon).", "HSE06+SOC single point (9 atoms, 16 k-points): 60 s on 16 vCPUs (Intel Xeon).", "Together these used 28 vCPU-minutes."]}}